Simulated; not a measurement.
{"formula": "Ag6PtF12", "space_group": "R-3", "property": "surface energy and work function", "of": {"face": "(0 0 0 1)", "termination": "3 F, with 3 F at 0.46 Å and 3 Ag at 0.89 Å beneath it as cut"}, "method": {"name": "r²SCAN on a slab", "program": "dft", "known_error": "In our r²SCAN tests on four faces of Fe and Ni, work functions were 0.25 to 1.0 eV too low, and Fe's mean surface energy matched measurement; other magnets' are untested."}, "notes": ["The slab was started in the crystal's magnetic order, and no other was tried at the face.", "The surface stress is rough: in our test on one face of a metal, it went from 0.8 to 1.9 N/m with the mesh and the thickness.", "The cut breaks 13.7 Ag–F (2.45 to 2.47 Å) bonds per nm², for the two new faces together.", "The slab is bare and stoichiometric. A learned potential (PET-OMat) chose its cut and starting positions, from which r²SCAN relaxed it. A reconstruction may have been missed, and no other thickness was tried.", "The values leave out spin–orbit coupling.", "The remaining notes are on the crystal's structure and ground state.", "Without a U, r²SCAN can turn an insulating oxide or halide with moments into a metal.", "r²SCAN can give a metal moments that are too large, or that the real one lacks, and can choose the wrong order."], "caution": "Some of these results are doubtful; see the notes after them.", "values": {"surface_energy_J_per_m2": 0.22, "work_function_eV": 6.36, "tensile_surface_stress_averaged_over_directions_N_per_m": 0.8, "outer_atoms_move_out_from_slab_middle_A": {"F": -0.1}}, "structure": {"cell": {"a": 10.058, "c": 9.688}, "sites": [["Ag", "18f", 0.0394, 0.2494, 0.6482], ["Pt", "3a", 0, 0, 0], ["F", "18f", 0.0198, 0.229, 0.3965], ["F", "18f", 0.0599, 0.1839, 0.8898]], "relaxed_in": "r²SCAN", "starting_structure": "a calculated one from the Alexandria database", "slab": {"atoms": 76, "thickness_A": 12.9, "surface_cell": {"a": 10.06, "b": 10.06, "gamma": 60.0}}}, "ground_state": {"method": "r²SCAN", "program": "dft", "energy_above_hull_meV_per_atom": 0, "magnetic_order": "ferromagnetic"}, "notes_on_the_results": {"notes": ["The atoms of so soft a crystal can stay where the learned potential left them, with forces under the limit, so the outer atoms' moves are unsure.", "The remaining notes are on the crystal's structure and ground state.", "The ground state's Fermi level lies about 0.3 eV below a gap of about 1.5 eV, with 2 holes between them for every 19 atoms."]}, "run_times": {"this_property": ["The learned potential PET-OMat, first guess at the structure, which DFT may not use (19 atoms): 14 s on 4 vCPUs (AMD EPYC).", "The learned potential PET-OMat, screening and relaxations of candidate slabs, 4 runs: from 1.9 min (at most 96 atoms, 1 face) to 9.4 min (at most 96 atoms, 12 faces) on 16 vCPUs (AMD EPYC), summing to 20 min.", "r²SCAN relaxation in a fixed cell, 3 runs (spin-polarised, cell with vacuum): from 1.8 min (38 atoms, 36 k-points, 5 steps) to 6.2 min (57 atoms, 30 k-points, 8 steps) on 16 vCPUs, summing to 11 min.", "r²SCAN single point, 6 runs (spin-polarised): from 62 s (76 atoms, 36 k-points, cell with vacuum) to 3.5 min (19 atoms, 819 k-points) on 16 vCPUs, summing to 12 min.", "Together these used 11 vCPU-hours.", "These runs were for 3 cuts of its faces together."]}}